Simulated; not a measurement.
{"formula": "Sr2Be2SnO6", "space_group": "R-3m", "property": "Mössbauer parameters", "of": {"nucleus": "119Sn"}, "method": {"name": "r²SCAN", "program": "dft", "known_error": "In our tests its isomer shifts missed 27 measured ones by 0.12 mm/s on average, and its splittings were typically a quarter off, and too large for tin(II)."}, "notes": ["The parameters are for atoms at rest. Velocities are for the γ ray of 23.87 keV. The splitting has the sign of eQVzz, for the excited level's tabulated quadrupole moment Q of −132 mb (Stone, IAEA, INDC(NDS)-0833, 2021).", "The isomer shift is against CaSnO₃ or SnO₂, from the density at the nucleus by a straight line that is fitted to the measured shifts of 27 sites. How well it ranks similar crystals hasn't been tested.", "Spin–orbit coupling is left out, which can move the gradients at and beside Sn. In our tests it moved some heavy elements' by next to nothing, and Bi's in Bi₂Se₃ by over half.", "The remaining notes are on the crystal's structure and ground state.", "The gap in r²SCAN is typically 20 to 30% too narrow, by our tests."], "structure": {"cell": {"a": 5.394, "c": 15.979}, "sites": [["Sr", "6c", 0, 0, 0.2167], ["Be", "6c", 0, 0, 0.4144], ["Sn", "3a", 0, 0, 0], ["O", "18h", 0.1637, 0.8363, 0.5851]], "relaxed_in": "r²SCAN", "starting_structure": "a calculated one from the Alexandria database"}, "values": {"sites": {"Sn": {"isomer_shift_mm_per_s": -0.03, "quadrupole_splitting_mm_per_s": 0.26, "Vzz_1e21_V_per_m2": -3.18, "asymmetry": 0, "Vzz_axis": "along c"}}}, "ground_state": {"method": "r²SCAN", "program": "dft", "energy_above_hull_meV_per_atom": 65, "magnetic_order": "none"}, "notes_on_the_results": {"notes": ["By Löwdin's projections, Sn's valence shell holds 0.73 s and 1.46 p electrons, of which the p orbital along the axis of Vzz holds 0.49 electrons, and the two across it 0.48 each on average. These counts move charge from anions to cations, so they compare only between sites with like neighbours, and to about 0.03 electron. In our tests an imbalance of under 0.2 electron followed the gradient poorly. In a few test crystals an s electron was worth about +3.6 mm/s of shift, and a p electron −0.4."]}, "run_times": {"this_property": ["r²SCAN single point with electric field gradients (11 atoms, 320 k-points): 4 s on 4 vCPUs (AMD EPYC).", "r²SCAN single point (11 atoms, 320 k-points): 4 s on 4 vCPUs (AMD EPYC).", "Together these used 32 vCPU-seconds."]}}